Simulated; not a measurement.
{"formula": "Cu3Nb(PO4)4", "space_group": "Pm", "property": "magnetic moments under pressure", "method": {"name": "r²SCAN, from cells of slightly less and more volume with the shape and atoms relaxed, at 0 K", "program": "dft", "known_error": "In our tests of r²SCAN on three strongly magnetic metals, the net moment's fall with pressure was within 12% of the measured one in two of them, but three times too small in YFe₂, and in 29 crystals whose d ln m/d ln V was 1 or more, another meta-GGA found no magnetic order in half, and typically differed by a factor of two in the rest."}, "notes": ["The remaining notes are on the crystal's structure and ground state.", "Without a U, r²SCAN can turn an insulating oxide or halide with moments into a metal.", "r²SCAN can give a metal moments that are too large, or that the real one lacks, and can choose the wrong order."], "caution": "The crystal's structure or ground state is in some doubt; see the notes after the results.", "structure": {"cell": {"a": 4.863, "b": 5.905, "c": 9.736, "beta": 90.91}, "sites": [["Cu", "1a", 0, 0, 0], ["Cu", "1a", 0.3284, 0, 0.5214], ["Cu", "1b", 0.522, 0.5, 0.9502], ["Nb", "1b", 0.8806, 0.5, 0.445], ["P", "1a", 0.5382, 0, 0.8234], ["P", "1a", 0.8519, 0, 0.3136], ["P", "1b", 0.0495, 0.5, 0.1206], ["P", "1b", 0.3077, 0.5, 0.6411], ["O", "1a", 0.1565, 0, 0.3478], ["O", "1a", 0.2289, 0, 0.8438], ["O", "1a", 0.58, 0, 0.6669], ["O", "1a", 0.779, 0, 0.1642], ["O", "1b", 0.0963, 0.5, 0.2852], ["O", "1b", 0.2808, 0.5, 0.7918], ["O", "1b", 0.6035, 0.5, 0.5902], ["O", "1b", 0.7385, 0.5, 0.1109], ["O", "2c", 0.1951, 0.2924, 0.0626], ["O", "2c", 0.147, 0.3041, 0.5648], ["O", "2c", 0.6957, 0.2022, 0.8913], ["O", "2c", 0.7145, 0.2106, 0.3878]], "relaxed_in": "r²SCAN", "starting_structure": "a calculated one from the Materials Project"}, "values": {"log_moment_slope_with_log_volume": 0.04, "hydrostatic_bulk_modulus_GPa": 47.2}, "ground_state": {"method": "r²SCAN", "program": "dft", "energy_above_hull_meV_per_atom": 79, "magnetic_order": "ferrimagnetic", "kind_of_order_is_decided_in_this_method": false}, "notes_on_the_results": {"notes": ["With 2% less and more volume (steps of 0.02 in ln V), and the shape and atoms relaxed, in the same magnetic order, the pressure changes by +1.00 and −0.89 GPa, which is a bulk modulus of 47.2 GPa. Each 1% of volume changes a by 0.37%, b by 0.33% and c by 0.30%, and the angles too.", "The integral of the spin density's size, which is 0.17 μB per atom, changes by −0.07% when squeezed and by +0.10% when stretched, so d ln m/d ln V is 0.04. The net moment doesn't change.", "The remaining notes are on the crystal's structure and ground state.", "The magnetic order is undecided, since the lowest states are too close to rank with confidence.", "The gap depends on the order: in r²SCAN and on the same k-points, another state, with opposed spins and no net moment, has a gap of 0.21 eV."]}, "run_times": {"this_property": ["r²SCAN relaxation in a fixed cell, 7 runs (24 atoms, 336 k-points, spin-polarised): from 2.5 min (4 steps) to 11 min (8 steps) on 16 vCPUs, summing to 35 min."]}}